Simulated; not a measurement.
{"formula": "BaCaMgAsP", "space_group": "Cmc2_1", "property": "second-order optical susceptibility", "method": {"name": "r²SCAN perturbation theory to third order, for the electrons at low frequency with the ions held, on the structure from r²SCAN+rVV10", "program": "The DFT code, with our own scripts for the figures over directions", "known_error": "In our tests on CdTe, ZnGeP₂, GaAs and ZnO, whose gaps in r²SCAN are under 1.5 eV, the largest entries were 1.2, 1.2, 1.35 and 3.2 times those measured with infrared light (ZnO's by Zu et al., arXiv:2304.14532), and a smaller entry was far rougher."}, "notes": ["The response has local fields but no excitons, and keeps r²SCAN's own gap, which is about 1.1 eV on its k-mesh, though a mesh can miss the band edges.", "d is half of χ⁽²⁾, in Voigt's notation with x, y and z along a, b and c. Symmetry, and Kleinman's at low frequency, gives the entries that aren't listed, and all change sign in the inverted crystal.", "A powder's d is Kurtz and Perry's root mean square over orientations, which ignores phase matching. The largest d is a size, without its sign."], "caution": "The crystal's structure or ground state is in some doubt; see the notes after the results.", "structure": {"cell": {"a": 4.394, "b": 17.381, "c": 7.118}, "sites": [["Ba", "4a", 0, 0.2018, 0], ["Ca", "4a", 0, 0.0287, 0.309], ["Mg", "4a", 0, 0.4066, 0.1412], ["As", "4a", 0, 0.4443, 0.5171], ["P", "4a", 0, 0.1613, 0.5511]], "relaxed_in": "r²SCAN+rVV10", "starting_structure": "a calculated one from the Open Quantum Materials Database"}, "values": {"powder_d_pm_per_V": 18.8, "largest_d_with_pump_and_harmonic_polarised_alike_pm_per_V": 42.1, "light_polarised_for_that_d": "along c", "d_pm_per_V": {"d33": -42.1, "d31": -4.23, "d32": -0.48}, "refractive_indices_for_light_polarised": {"along a": 2.783, "along b": 2.801, "along c": 2.783}, "miller_ratio_pm_per_V": 0.06}, "ground_state": {"method": "r²SCAN+rVV10", "program": "dft", "energy_above_hull_meV_per_atom": 4, "magnetic_order": "none"}, "notes_on_the_results": {"notes": ["Miller's ratio is the powder's d over the cube of the mean linear susceptibility. The run bounds its own numerical error at 0.05 pm/V in an entry of d.", "The remaining notes are on the crystal's structure and ground state.", "At its size, the gap in r²SCAN+rVV10 is typically 20 to 40% too narrow, by our tests, and can be under half the real one."]}, "run_times": {"this_property": ["r²SCAN DFPT Raman tensors and χ⁽²⁾ with their ground state (10 atoms, 48 k-points, 384-point k-mesh for the density and further k-points of its own for the field's response): 11 min on 16 vCPUs (Intel Xeon)."]}}